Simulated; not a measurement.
{"formula": "Au2BiP2", "space_group": "C2/m", "property": "orbital make-up of the electronic states", "method": {"name": "r²SCAN, with Löwdin's projections of the states", "program": "our DFT code", "known_error": "In our tests on 61 crystals, our DFT code and VASP agreed within 0.05 eV on a centre and 1 point on a share nine times in ten, but another choice of orbitals often changes a share by 10 to 60% of itself, and typically moves a centre by 0.1 eV, or by 0.3 for an early metal's d and 0.7 for a metal's p."}, "notes": ["Our DFT code projects the states on free atoms' orbitals, made orthogonal by Löwdin's method, and our own script averages over energy, so counts and shares are approximate.", "A shell's centre is the mean energy of the middle 80% of its filled states, over all its element's atoms, and its marks are the means around their 10% and 90% points. Its count includes its share of the bonds, so a formally empty shell has one too.", "Energies are from the valence-band top, and states are counted down to −12 eV, or −17 for Bi 6s, Bi 6p and P 3p. A shell may have gaps between its marks, so its centre is a mean and needn't be a level. Weight in a distant band can pull a mark far out, and the centre too.", "The shares of the highest filled and the lowest empty state are means over any states that are degenerate with them. Those within 0.3 eV can differ, since a flatter band nearby can outweigh that state.", "The rest of the states lies in shells that aren't named, such as most elements' outer s, or in no orbital, as between the atoms. Most metals' empty p shells aren't projected on, so their neighbours' counts and shares take in part of that weight.", "These states are calculated without spin–orbit coupling, which would split Au 5d and Bi 6p, and could mix or swap the make-up of the band edges.", "The remaining notes are on the crystal's structure and ground state.", "Without spin–orbit coupling, the gap in r²SCAN of a compound of Pb, Bi or Po can be far wider than the real one, as it is in PbTe and Bi₂Te₃."], "values": {"filled_shells": {"Au 5d": {"electrons_per_atom": 9.6, "centre_eV": -4.37, "lower_mark_eV": -5.9, "upper_mark_eV": -2.7}, "Bi 6s": {"electrons_per_atom": 1.9, "centre_eV": -11.0, "lower_mark_eV": -13.5, "upper_mark_eV": -4.8}, "Bi 6p": {"electrons_per_atom": 2.9, "centre_eV": -3.56, "lower_mark_eV": -8.8, "upper_mark_eV": -1.1}, "P 3p": {"electrons_per_atom": 3.6, "centre_eV": -4.09, "lower_mark_eV": -8.2, "upper_mark_eV": -1.2}}, "shares_within_0.3_eV_of_the_valence_band_top_percent": {"P 3p": 30, "Au 5d": 25, "Bi 6p": 21, "Bi 6s": 4, "the rest": 21}, "shares_within_0.3_eV_of_the_conduction_band_bottom_percent": {"P 3p": 49, "Bi 6p": 8, "Au 5d": 6, "the rest": 36}, "shares_of_the_highest_filled_state_percent": {"P 3p": 36, "Au 5d": 30, "Bi 6p": 13, "Bi 6s": 1, "the rest": 20}, "shares_of_the_lowest_empty_state_percent": {"P 3p": 54, "Bi 6p": 4, "Au 5d": 3, "the rest": 39}}, "structure": {"cell": {"a": 6.16, "b": 15.53, "c": 5.036, "beta": 112}, "sites": [["Au", "4e", 0.25, 0.25, 0], ["Au", "4h", 0, 0.1387, 0.5], ["Bi", "4i", 0.2525, 0, 0.9827], ["P", "8j", 0.1807, 0.3623, 0.6617]], "relaxed_in": "r²SCAN", "starting_structure": "a calculated one, made by putting other elements into a structure from the Materials Project or the Crystallography Open Database and relaxing it with the learned potential PET-OMat"}, "ground_state": {"method": "r²SCAN", "program": "our DFT code", "energy_above_hull_meV_per_atom": 21, "magnetic_order": "none"}, "notes_on_the_results": {"notes": ["The remaining notes are on the crystal's structure and ground state.", "The crystal lies 21 meV per atom above another structure of this formula, one built by analogy with a form of Au₂PbP₂, in space group Cmcm."]}, "run_times": {"this_property": ["Our DFT code, r²SCAN single point with density of states (10 atoms, 6×6×6 k-mesh, 1,452-point k-mesh for the density of states): 37 s on 16 vCPUs (AMD EPYC)."]}}